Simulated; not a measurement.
{"series": "Exchange of OMe in Al(OMe)3 with a co-reactant, in the gas", "what_changes": "the co-reactant", "about": "These values are gathered from the members' own records, and the series may have further members that aren't given here. A pair of members is compared in the methods that have both. The methods disagree on it if two put it in opposite orders, each by more than any stated margin, and it's otherwise too close to tell if one is within that margin. Signs are counted likewise. A percentage is null where the mean size is within the margin. Agreement between methods doesn't show that they're right.", "quantities": [{"quantity": "the reaction's enthalpy at 298 K, in kJ/mol", "methods_and_checks": ["Single points, in Gaussian bases, on PBE0-D3(BJ) structures, with shared vibrational and spin–orbit terms. CCSD(T) is in a triple-zeta basis, with MP2's correction to quadruple zeta. A member may never have been made. The check that follows covers only the members that are marked as within it. On 30 measured exchange enthalpies (nearly all the mean, per ligand, of replacing all of a centre's halides, methyls or hydrides with HF or water), ωB97M-V is off by a mean of 5 kJ/mol (11%), and passes the marks that were set beforehand."], "members": [{"member": "HF, which leaves F on the centre and gives H–OMe", "ωB97M-V": -46.6, "PBE0-D3(BJ)": -45.4, "r²SCAN-D4": -48.3, "ωB97M(2)": -46.5, "CCSD(T)": -46.8}, {"member": "NH3, which leaves NH2 on the centre and gives H–OMe", "ωB97M-V": 41.8, "PBE0-D3(BJ)": 39.9, "r²SCAN-D4": 43.7, "ωB97M(2)": 42.5, "CCSD(T)": 43.8}, {"member": "H2O, which leaves OH on the centre and gives H–OMe", "ωB97M-V": -2.6, "PBE0-D3(BJ)": -2.3, "r²SCAN-D4": -2.8, "ωB97M(2)": -2.6, "CCSD(T)": -1.8}, {"member": "H2S, which leaves SH on the centre and gives H–OMe", "ωB97M-V": 22.6, "PBE0-D3(BJ)": 13.9, "r²SCAN-D4": 20.9, "ωB97M(2)": 21.4, "CCSD(T)": 24.1}], "agreement": {"margin": 4.0, "all methods": {"on_each_member's_sign": {"agree": 3, "disagree": 0, "too_close_to_tell": 1}, "on_each_pair's_order": {"agree": 6, "disagree": 0}}, "PBE0-D3(BJ) against ωB97M-V": {"on_each_member's_sign": {"agree": 3, "disagree": 0, "too_close_to_tell": 1}, "on_each_pair's_order": {"agree": 6, "disagree": 0}, "mean_difference": -2.27, "mean_absolute_difference_as_percent_of_the_mean_size": 10.7, "mean_absolute_difference_in_changes_between_members_as_percent_of_their_mean_size": 11.0}, "r²SCAN-D4 against ωB97M-V": {"on_each_member's_sign": {"agree": 3, "disagree": 0, "too_close_to_tell": 1}, "on_each_pair's_order": {"agree": 6, "disagree": 0}, "mean_difference": -0.425, "mean_absolute_difference_as_percent_of_the_mean_size": 4.8, "mean_absolute_difference_in_changes_between_members_as_percent_of_their_mean_size": 4.2}, "ωB97M(2) against ωB97M-V": {"on_each_member's_sign": {"agree": 3, "disagree": 0, "too_close_to_tell": 1}, "on_each_pair's_order": {"agree": 6, "disagree": 0}, "mean_difference": -0.1, "mean_absolute_difference_as_percent_of_the_mean_size": 1.8, "mean_absolute_difference_in_changes_between_members_as_percent_of_their_mean_size": 2.0}, "CCSD(T) against ωB97M-V": {"on_each_member's_sign": {"agree": 3, "disagree": 0, "too_close_to_tell": 1}, "on_each_pair's_order": {"agree": 6, "disagree": 0}, "mean_difference": 1.03, "mean_absolute_difference_as_percent_of_the_mean_size": 4.0, "mean_absolute_difference_in_changes_between_members_as_percent_of_their_mean_size": 2.5}}}, {"quantity": "the saddle point's enthalpy over the separate reactants at 298 K, in kJ/mol", "methods_and_checks": ["Single points, in Gaussian bases, on PBE0-D3(BJ) structures, with shared vibrational and spin–orbit terms. CCSD(T) is in a triple-zeta basis, with MP2's correction to quadruple zeta. A member may never have been made. The check that follows covers only the members that are marked as within it. A check on 9 measured activation energies (of β-hydride elimination from alkyls of B, Al and Ga, and of the decay of SiH4, Si2H6 and GeH4) missed its marks, as only 5 gave a saddle in PBE0. With ωB97M-V added for such saddles, 9 of the same cases give one, and ωB97M-V is off by a mean of 10 kJ/mol (6.3%), and most on Si2H6, whose saddle lies under its products. Its changes between like molecules are 83% off, and too few are clear for a verdict. Any complex of the two reactants isn't calculated here. Where a Lewis acid meets a base such as NH3 or H2O, the barrier from their complex can be higher by 100 kJ/mol or more."], "members": [{"member": "NH3, which leaves NH2 on the centre and gives H–OMe", "note": "The saddle lies below the separate reactants, which first bind to each other. In enthalpy the saddle lies below the separate products, so parting those takes more than this barrier.", "ωB97M-V": -30.5, "PBE0-D3(BJ)": -41.2, "r²SCAN-D4": -42.5, "ωB97M(2)": -27.8, "CCSD(T)": -28.2}, {"member": "H2O, which leaves OH on the centre and gives H–OMe", "note": "The saddle lies below the separate reactants, which first bind to each other. In enthalpy the saddle lies below the separate products, so parting those takes more than this barrier.", "ωB97M-V": -58.3, "PBE0-D3(BJ)": -65.6, "r²SCAN-D4": -71.4, "ωB97M(2)": -55.2, "CCSD(T)": -56.0}, {"member": "H2S, which leaves SH on the centre and gives H–OMe", "note": "The saddle lies below the separate reactants, which first bind to each other. In enthalpy the saddle lies below the separate products, so parting those takes more than this barrier.", "ωB97M-V": -17.3, "PBE0-D3(BJ)": -34.9, "r²SCAN-D4": -36.8, "ωB97M(2)": -15.9, "CCSD(T)": -15.0}], "agreement": {"margin": 4.0, "all methods": {"on_each_member's_sign": {"agree": 3, "disagree": 0}, "on_each_pair's_order": {"agree": 3, "disagree": 0}}, "PBE0-D3(BJ) against ωB97M-V": {"on_each_member's_sign": {"agree": 3, "disagree": 0}, "on_each_pair's_order": {"agree": 3, "disagree": 0}, "mean_difference": -11.9, "mean_absolute_difference_as_percent_of_the_mean_size": 33.6, "mean_absolute_difference_in_changes_between_members_as_percent_of_their_mean_size": 25.1}, "r²SCAN-D4 against ωB97M-V": {"on_each_member's_sign": {"agree": 3, "disagree": 0}, "on_each_pair's_order": {"agree": 3, "disagree": 0}, "mean_difference": -14.9, "mean_absolute_difference_as_percent_of_the_mean_size": 42.0, "mean_absolute_difference_in_changes_between_members_as_percent_of_their_mean_size": 18.3}, "ωB97M(2) against ωB97M-V": {"on_each_member's_sign": {"agree": 3, "disagree": 0}, "on_each_pair's_order": {"agree": 3, "disagree": 0}, "mean_difference": 2.4, "mean_absolute_difference_as_percent_of_the_mean_size": 6.8, "mean_absolute_difference_in_changes_between_members_as_percent_of_their_mean_size": 4.1}, "CCSD(T) against ωB97M-V": {"on_each_member's_sign": {"agree": 3, "disagree": 0}, "on_each_pair's_order": {"agree": 3, "disagree": 0}, "mean_difference": 2.3, "mean_absolute_difference_as_percent_of_the_mean_size": 6.5, "mean_absolute_difference_in_changes_between_members_as_percent_of_their_mean_size": 0.0}}}]}